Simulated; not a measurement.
{"formula": "Gd2AlGe2", "space_group": "C2/c", "property": "optical response and colour of a metal", "method": {"name": "r²SCAN", "program": "dft", "known_error": "In our tests on 21 metals, its reflectance near 633 nm missed the measured one by 4 percentage points in the median, but by 19 to 28 in copper, TiN and AuAl₂, and in an earlier test by 38 in VN."}, "notes": ["The spectrum is that of independent particles, without local fields or spin–orbit coupling. The free electrons' damping isn't calculated, but taken as 0.1 eV. The transitions between bands are smeared by 0.1 eV, and their lifetimes, which would smooth peaks and dips, are left out.", "A reflectance is a flat surface's at normal incidence, and the colour is that of its mirror reflection in daylight. They and ε are means over polarisations. The film is free-standing and has that mean ε, and the sunlight is AM1.5G. The sphere is far smaller than the wavelength, and a value for a range is a mean over photon energy.", "These are the figures of the magnetic order that is given, and can change much with that order. The plasma energy and colour can be far off if the moments are false. r²SCAN misplaces the f levels of Gd, so the transitions from or to them are unreliable.", "The lowest plasmon is taken as the first energy at which ε₁ rises through zero with an ε₂ under 2, or under 5 if that zero is sharp. The strongest peak of energy loss can lie far higher. Over 8 eV ε₁ often grazes zero, so the plasmon can be many eV wide, and another zero could have counted. Its energy hasn't been tested against measurement.", "The remaining notes are on the crystal's structure and ground state.", "r²SCAN can choose the wrong magnetic order in a metal."], "structure": {"cell": {"a": 10.205, "b": 5.667, "c": 7.755, "beta": 104.97}, "sites": [["Gd", "8f", 0.1456, 0.1289, 0.1476], ["Al", "4e", 0, 0.659, 0.25], ["Ge", "8f", 0.1366, 0.3716, 0.4981]], "relaxed_in": "r²SCAN", "starting_structure": "a measured one from the Crystallography Open Database"}, "values": {"unscreened_plasma_energy_of_free_electrons_eV": 3.35, "least_unscreened_plasma_energy_over_polarisations_eV": 2.26, "polarisation_of_plasmon_and_onset": "in the direction in which the crystal conducts best", "lowest_plasmon_eV": 14.85, "interband_onset_eV": null, "reflectance_percent": {"450 nm": 51, "550 nm": 48, "633 nm": 49, "650 nm": 49}, "permittivity_at_633_nm": {"ε1": 5.0, "ε2": 18}, "interband_ε2": {"0.5 eV": 36, "0.75 eV": 32, "1 eV": 29, "1.25 eV": 25, "1.5 eV": 22, "2 eV": 18, "3 eV": 16, "5 eV": 9.8}, "colour_CIELAB": {"L*": 75, "a*": 0, "b*": -2, "C*": 2}, "sunlight_absorbed_by_an_opaque_piece_percent": 47, "daylight_through_a_10_nm_film_percent": 24, "width_of_hyperbolic_range_eV": 0.0, "absorption_of_a_small_sphere_in_water_um2_per_um3": {"400 to 700 nm": 12, "700 to 1350 nm": 5.1}, "mean_interband_ε2_from_800_to_2500_nm": 28}, "ground_state": {"method": "r²SCAN", "program": "dft", "energy_above_hull_meV_per_atom": 0, "magnetic_order": "ferromagnetic"}, "notes_on_the_results": {"notes": ["The free electrons' plasma energy is 3.35 eV (4.3 along a, 3.1 along b and 2.3 perpendicular to the ab plane). The plasmon is given for light polarised in the direction in which the crystal conducts best. That polarisation's ε₁ first rises through zero at 2.06 eV, but with an ε₂ of 19 that is too damped to count as a plasmon. The lowest zero that is sharp, or has little loss, is the plasmon at 14.85 eV.", "For light polarised in the direction in which the crystal conducts best, the ε₂ of the transitions between bands is already over 1 at 0.3 eV, the lowest energy that is looked at, so no onset is given. A clear window, in which it stays under 1 just above the plasmon, is looked for only where the plasmon lies under 5 eV.", "At 633 nm, by axis, ε is −0.84 + 21i at 10° from a, 6.2 + 15i along b and 9.7 + 18i nearly perpendicular to the ab plane. Depending on the polarisation, the reflectance runs from 44 to 55%, a contrast of 11 points.", "The absorption of a small sphere of it in water has no strong, clear peak between 0.5 and 5 eV, but rises to 55 μm² per μm³ by 5 eV. The sphere's plasmon needs ε₁ near −3.5 and a small ε₂.", "From 0.36 eV to 2.14 eV, ε₁ is negative for one polarisation and positive for another, and that is the widest of several such stretches. But to count as hyperbolic it has to be larger in size than ε₂ in both, and no such range is 0.05 eV wide. Within that stretch it comes nearest at 0.59 eV, where ε is −23 + 51i nearly perpendicular to the bc plane and 13 + 28i at 7° from c."]}, "run_times": {"this_property": ["r²SCAN single point with independent-particle optics (10 atoms, 480 k-points, 110 empty bands, spin-polarised): 86 min on 16 vCPUs (AMD EPYC)."]}}